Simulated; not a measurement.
{"molecule": "TeHBr", "what": "The cross section and rate for the ionisation of bromohydridotellurium by electrons, with its polarisability, in the gas", "formula": "HBrTe", "about": "Each species is calculated as one molecule in vacuum, in its lowest form found. Molecules are chosen to fill series, and some have never been made.", "series": ["The ions of MHBr, in the gas", "The ions of TeBrX, in the gas", "The ions of TeHX, in the gas", "The ions of TeH₂₋ₙBrₙ, in the gas"], "method": {"structure": "The lowest form found of the neutral, a singlet, from starts that the learned potential OrbMol-v2 proposed. It was relaxed in ωB97X-D3(BJ), in PySCF.", "cross_section": "The binary-encounter-Bethe (BEB) model of Kim and Rudd (Phys. Rev. A 50, 3954), a formula with no fitted constant, on the binding and kinetic energies of Hartree–Fock orbitals from PySCF 2.15.1. Those are in def2-TZVP. The level with the largest share (93%) of the orbital that ωB97X-D3(BJ)'s ion lacks is moved to ωB97M-V's vertical ionisation energy, as is any that lies above that, and the others keep Hartree–Fock's energies, which are often too deep. The rates depend strongly on those levels, so they're rougher than the peak. It's the total over all the ions that a collision gives, but leaves out excitation followed by autoionisation. Orbitals of like energies are listed together. Atoms beyond Ne have that basis uncontracted, and SBKJC core potentials, after Huo and Kim (Chem. Phys. Lett. 319, 576). Ionisation from those cores is left out.", "on_G₀W₀'s_levels": "The same sum, on ωB97X-D3(BJ)'s orbitals in that basis, with their binding energies from PySCF's G₀W₀ (density-fitted, by analytic continuation), and with no level moved. Each estimates a band of the photoelectron spectrum, without spin–orbit coupling, though beyond about 20 eV a real band often breaks up into satellites. Levels that DFT puts deeper than 40 eV only keep DFT's energies, and are marked so. A level's make-up is Löwdin's, in the free atoms' orbitals.", "dipole_and_polarisability": "ωB97M-V without its VV10 term, in PySCF, with all electrons in x2c-TZVPPall and diffuse functions. The polarisability is the electronic part alone, from the dipole in small static fields."}, "checks_against_measurements": ["On 13 measured peak cross sections of main-group molecules (etchants, CO2 and halides of Si, Ga, Ge and Sn), BEB on Hartree–Fock's levels is off by a mean of 1.54 Å² (20.6%), and it misses the limits that were set beforehand (20% in values, 50% in their differences, and 85% of those with the right sign). Its mean signed error is -9.8%, and its largest is 3.71 Å². Its differences between related molecules are 38% off, and 10 of the 11 that are clearly not zero have the right sign. On those 13, BEB on G₀W₀'s levels is off by 22.7%, and misses the limits too. On 7 more (alcohols, oxides of nitrogen and C2H2), which are too few to judge, the two are off by 12.5% and 20.6%, or 16.1% and 19.5% with a rough value for SiMe4.", "The rates, and the cross sections away from the peak, aren't checked.", "On 240 measured photoelectron bands up to 20 eV, of 50 small closed-shell molecules with no metal (matched in order), G₀W₀ is off by a mean of 0.24 eV (1.6%) and at most 1.0 eV, which passes the limit of 3% that was set beforehand. On 58 measured first bands of closed shells, many with heavy atoms, G₀W₀ is off by a mean of 0.15 eV (1.3%) and at most 0.5 eV, which passes the limit of 3% that was set beforehand. Radicals' aren't checked.", "On 16 measured polarisabilities (of hydrides, halides, three metallocenes and OsO4), ωB97M-V is off by a mean of 0.31 Å³ (3.6%), which passes the limit of 6% that was set beforehand, as do its trends. It had no case like this one, so this counts as unchecked."], "vertical_ionisation_energy_eV": {"ωB97M-V": 8.8, "PBE0-D3(BJ)": 8.71, "r²SCAN-D4": 8.64, "B2GP-PLYP-D3(BJ)": 8.71, "CCSD(T)": 8.77}, "Hartree–Fock_orbitals_[binding_eV,kinetic_eV,electrons]": [[8.7, 13.5, 2, "moved to the ionisation energy"], [11.2, 17.7, 2], [12.1, 15.9, 2], [12.5, 15.4, 2], [14.1, 14.2, 2], [22.3, 10.9, 2], [28.3, 12.1, 2]], "BEB_cross_section_Å²": {"10 eV": 0.343, "12 eV": 1.01, "15 eV": 2.75, "20 eV": 5.27, "30 eV": 8.04, "50 eV": 9.62, "70 eV": 9.49, "100 eV": 8.69, "200 eV": 6.31, "500 eV": 3.46, "1000 eV": 2.04}, "its_peak": {"eV": 56, "Å²": 9.66}, "BEB_rate_coefficient_for_Maxwellian_electrons_m³_per_s": {"kT = 2 eV": {"value": 5.4e-16, "with_the_methods'_highest_and_lowest_ionisation_energies": [5.4e-16, 5.9e-16]}, "kT = 3 eV": {"value": 3.7e-15, "with_the_methods'_highest_and_lowest_ionisation_energies": [3.7e-15, 3.9e-15]}, "kT = 5 eV": {"value": 2e-14, "with_the_methods'_highest_and_lowest_ionisation_energies": [2e-14, 2e-14]}, "kT = 10 eV": {"value": 8.6e-14, "with_the_methods'_highest_and_lowest_ionisation_energies": [8.6e-14, 8.7e-14]}}, "on_G₀W₀'s_levels": {"G₀W₀_levels_[binding_eV,kinetic_eV,electrons,make-up]": [[8.6, 14.0, 2, "79% Te 5p, 20% Br 4p"], [10.8, 18.1, 2, "80% Br 4p"], [11.5, 15.7, 2, "79% Br 4p, 20% Te 5p"], [12.2, 15.3, 2, "50% Br 4p, 37% Te 5p"], [13.5, 14.4, 2, "39% Te 5p, 28% Br 4p"], [20.1, 11.2, 2, "66% Te 5s"], [24.5, 12.2, 2, "81% Br 4s"]], "BEB_cross_section_Å²": {"10 eV": 0.408, "12 eV": 1.22, "15 eV": 3.18, "20 eV": 5.81, "30 eV": 8.81, "50 eV": 10.4, "70 eV": 10.2, "100 eV": 9.3, "200 eV": 6.72, "500 eV": 3.66, "1000 eV": 2.15}, "its_peak": {"eV": 54, "Å²": 10.4}, "BEB_rate_coefficient_for_Maxwellian_electrons_m³_per_s": {"kT = 2 eV": 6.4e-16, "kT = 3 eV": 4.2e-15, "kT = 5 eV": 2.2e-14, "kT = 10 eV": 9.4e-14}, "agreement": "Its first level, at 8.62 eV, is 2% below ωB97M-V's vertical ionisation energy without its spin–orbit shift. Its peak is 8% above that on Hartree–Fock's levels, and its rate at kT = 3 eV is 15% above theirs."}, "in_ωB97M-V": {"dipole_moment_D": 1.51, "mean_polarisability_Å³": 9.45}, "atoms_in_ωB97X-D3(BJ)_Å": "Te 0.000 0.000 0.000; H -0.343 -0.370 1.573; Br 2.039 -1.391 -0.049", "run_times": ["ωB97X-D3(BJ) relaxations of a neutral species, with its vibrations, and its single points in four functionals and with spin–orbit coupling, and its ions at that structure, its Hartree–Fock orbitals and its dipole in small fields, in PySCF (3 atoms): 171 s on 4 vCPUs (AMD EPYC).", "ωB97X-D3(BJ) single points of a neutral and its cation, with the neutral's Hartree–Fock orbitals and G0W0 levels, in PySCF (3 atoms): 24 s on 4 vCPUs (AMD EPYC)."]}